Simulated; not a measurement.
{"series": "The coherent twin boundary on (1 1 1) in diamond-cubic Ge, by normal strain", "what_changes": "the normal strain", "about": "These values are gathered from the members' own records, and the series may have further members that aren't given here. A pair of members is compared in the methods that have both. The methods disagree on it if two put it in opposite orders, each by more than any stated margin, and it's otherwise too close to tell if one is within that margin. Signs are counted likewise. A percentage is null where the mean size is within the margin. Agreement between methods doesn't show that they're right.", "quantities": [{"quantity": "the fault's energy, in mJ/m²", "methods_and_checks": [{"for": ["−3% of normal strain", "+3% of normal strain"], "about": "r²SCAN relaxed a member in the DFT code, with plane waves and PAW, and any other functional is a single point on that structure, scaled to its own volume but for HSE06 and TASK. The strain lies along the normal, with the plane's lattice held. Every functional's energy is at r²SCAN's constant normal stress, and counts the work done against that, which is most of the strain's effect, so their agreement on it says little. Against measured intrinsic, I2 and single Shockley faults in 20 semiconductors, the median error was 10% (6 mJ/m²) in r²SCAN, 11% in HSE06, 18% in PBEsol and 29% in LDA. r²SCAN missed by a factor of 1.7 to 4.6 in ZnO, where it was low, and in GaN, InN, BeO, ZnS and ZnSe, where it was high. Other stackings' energies weren't checked. The effect of strain or of carriers hasn't been checked against measurements."}, {"for": ["none"], "about": "r²SCAN relaxed a member in the DFT code, with plane waves and PAW, and any other functional is a single point on that structure, scaled to its own volume but for HSE06 and TASK. Against measured intrinsic, I2 and single Shockley faults in 20 semiconductors, the median error was 10% (6 mJ/m²) in r²SCAN, 11% in HSE06, 18% in PBEsol and 29% in LDA. r²SCAN missed by a factor of 1.7 to 4.6 in ZnO, where it was low, and in GaN, InN, BeO, ZnS and ZnSe, where it was high. Other stackings' energies weren't checked."}], "members": [{"member": "−3% of normal strain", "r2SCAN": 46.3, "HSE06": 40.4, "PBEsol": 40.7, "LDA": 41.2}, {"member": "none", "r2SCAN": 35.4, "HSE06": 31.5, "PBEsol": 31.3, "LDA": 31.7}, {"member": "+3% of normal strain", "r2SCAN": 28.9, "HSE06": 26.4, "PBEsol": 30.0, "LDA": 30.2}], "agreement": {"margin": 2.0, "all methods": {"on_each_member's_sign": {"agree": 3, "disagree": 0}, "on_each_pair's_order": {"agree": 2, "disagree": 0, "too_close_to_tell": 1}}, "HSE06 against r2SCAN": {"on_each_member's_sign": {"agree": 3, "disagree": 0}, "on_each_pair's_order": {"agree": 3, "disagree": 0}, "mean_difference": -4.1, "mean_absolute_difference_as_percent_of_the_mean_size": 11.1, "mean_absolute_difference_in_changes_between_members_as_percent_of_their_mean_size": 19.5}, "PBEsol against r2SCAN": {"on_each_member's_sign": {"agree": 3, "disagree": 0}, "on_each_pair's_order": {"agree": 2, "disagree": 0, "too_close_to_tell": 1}, "mean_difference": -2.87, "mean_absolute_difference_as_percent_of_the_mean_size": 9.8, "mean_absolute_difference_in_changes_between_members_as_percent_of_their_mean_size": 38.5}, "LDA against r2SCAN": {"on_each_member's_sign": {"agree": 3, "disagree": 0}, "on_each_pair's_order": {"agree": 2, "disagree": 0, "too_close_to_tell": 1}, "mean_difference": -2.5, "mean_absolute_difference_as_percent_of_the_mean_size": 9.1, "mean_absolute_difference_in_changes_between_members_as_percent_of_their_mean_size": 36.8}}}, {"quantity": "the narrowing of the gap in the repeated cell, in eV", "methods_and_checks": [{"for": ["−3% of normal strain", "+3% of normal strain"], "about": "Repeating the fault confines an edge that it doesn't bind, which lessens a narrowing or makes it negative. A lone fault has no such part. r²SCAN relaxed a member in the DFT code, with plane waves and PAW, and any other functional is a single point on that structure, scaled to its own volume but for HSE06 and TASK. Against 12 measured falls of an exciton's energy at stacking faults, HSE06's narrowing had a median error of 23% (0.03 eV). It was within 15% for six of seven faults in 4H-SiC and 78% too large for the (4,1) fault, and 31 to 52% too small in GaN, ZnO and GaAs. Other boundaries' levels weren't checked. Cells half as long again moved five narrowings by 0.02 eV (14%) on average, and more than doubled 3C-SiC's, which is polar. The effect of strain or of carriers hasn't been checked against measurements."}, {"for": ["none"], "about": "Repeating the fault confines an edge that it doesn't bind, which lessens a narrowing or makes it negative. A lone fault has no such part. r²SCAN relaxed a member in the DFT code, with plane waves and PAW, and any other functional is a single point on that structure, scaled to its own volume but for HSE06 and TASK. Against 12 measured falls of an exciton's energy at stacking faults, HSE06's narrowing had a median error of 23% (0.03 eV). It was within 15% for six of seven faults in 4H-SiC and 78% too large for the (4,1) fault, and 31 to 52% too small in GaN, ZnO and GaAs. Other boundaries' levels weren't checked. Cells half as long again moved five narrowings by 0.02 eV (14%) on average, and more than doubled 3C-SiC's, which is polar."}], "members": [{"member": "−3% of normal strain", "HSE06": 0.052, "TASK": 0.048}, {"member": "none", "HSE06": 0.055, "r2SCAN": 0.009, "TASK": 0.04}, {"member": "+3% of normal strain", "HSE06": 0.004, "TASK": 0.004}], "agreement": {"margin": 0.01, "all methods": {"on_each_member's_sign": {"agree": 1, "disagree": 0, "too_close_to_tell": 2}, "on_each_pair's_order": {"agree": 2, "disagree": 0, "too_close_to_tell": 1}}, "TASK against HSE06": {"on_each_member's_sign": {"agree": 2, "disagree": 0, "too_close_to_tell": 1}, "on_each_pair's_order": {"agree": 2, "disagree": 0, "too_close_to_tell": 1}, "mean_difference": -0.00633, "mean_absolute_difference_as_percent_of_the_mean_size": 17.1, "mean_absolute_difference_in_changes_between_members_as_percent_of_their_mean_size": 29.4}}}]}